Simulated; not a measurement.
{"series": "Core levels of the products of the adsorption of MoF6 on hydroxylated amorphous oxides", "what_changes": "the oxide", "about": "These values are gathered from the members' own records, and the series may have further members that aren't given here. A pair of members is compared in the methods that have both. The methods disagree on it if two put it in opposite orders, each by more than any stated margin, and it's otherwise too close to tell if one is within that margin. Signs are counted likewise. A percentage is null where the mean size is within the margin. Agreement between methods doesn't show that they're right.", "quantities": [{"quantity": "F 1s binding energy from the clean face's vacuum level, in eV", "methods_and_checks": ["Plane-wave PAW DFT in VASP 6.6.1, as the difference of total energies with and without a core hole, corrected on a surface for the hole's periodic images. Each functional takes the same structure, which r²SCAN+rVV10 in our DFT code relaxed, mostly from a learned potential's proposal. Each element's binding energies are tied to one measured line, so the functionals' agreement on their size shows little, and it's their changes between members that test them. The runs have a frozen core, and on our test molecules r²SCAN's 2p shifts of Al, Si, P and S were on average 6 to 7% larger than all-electron PySCF's, by up to 0.6 eV, and some metals' were off by as large a share or more. A small shift whose initial- and final-state parts nearly cancel can be off by a larger one. A member with unlike atoms of an element gives the sort that its note names. Unless the quantity names an element, that atom can be of another element from one member to the next, as the one that binds comes first. Outside metals each face has its own zero, its vacuum level, so a change of binding energy between faces includes that of their potentials, and spectra wouldn't show it as it stands. Members can differ in their site and coverage, and their own records have the known errors."], "members": [{"member": "amorphous Al₂O₃ with 7.2 OH per nm²", "note": "1s of F, bonded to Al of the surface; its own record has a doubt; its sort is unchecked against measurements", "r²SCAN": 689.69, "HSE06": 689.63, "PBEsol": 689.62}, {"member": "amorphous InGaZnO₄ with 6.9 OH per nm²", "note": "1s of F in F6Mo, bonded to Mo, and to In of the surface; its sort is unchecked against measurements", "r²SCAN": 689.69, "HSE06": 689.71, "PBEsol": 689.52}], "agreement": {"margin": 0.1, "all methods": {"on_each_member's_sign": {"agree": 2, "disagree": 0}, "on_each_pair's_order": {"agree": 0, "disagree": 0, "too_close_to_tell": 1}}, "HSE06 against r²SCAN": {"on_each_member's_sign": {"agree": 2, "disagree": 0}, "on_each_pair's_order": {"agree": 0, "disagree": 0, "too_close_to_tell": 1}, "mean_difference": -0.02, "mean_absolute_difference_as_percent_of_the_mean_size": 0.0, "mean_absolute_difference_in_changes_between_members_as_percent_of_their_mean_size": null}, "PBEsol against r²SCAN": {"on_each_member's_sign": {"agree": 2, "disagree": 0}, "on_each_pair's_order": {"agree": 0, "disagree": 0, "too_close_to_tell": 1}, "mean_difference": -0.12, "mean_absolute_difference_as_percent_of_the_mean_size": 0.0, "mean_absolute_difference_in_changes_between_members_as_percent_of_their_mean_size": null}}}, {"quantity": "shift from free MoF6's F bonded to Mo, in eV", "methods_and_checks": ["Plane-wave PAW DFT in VASP 6.6.1, as the difference of total energies with and without a core hole, corrected on a surface for the hole's periodic images. Each functional takes the same structure, which r²SCAN+rVV10 in our DFT code relaxed, mostly from a learned potential's proposal. Each element's binding energies are tied to one measured line, so the functionals' agreement on their size shows little, and it's their changes between members that test them. The runs have a frozen core, and on our test molecules r²SCAN's 2p shifts of Al, Si, P and S were on average 6 to 7% larger than all-electron PySCF's, by up to 0.6 eV, and some metals' were off by as large a share or more. A small shift whose initial- and final-state parts nearly cancel can be off by a larger one. A member with unlike atoms of an element gives the sort that its note names. Unless the quantity names an element, that atom can be of another element from one member to the next, as the one that binds comes first. Outside metals each face has its own zero, its vacuum level, so a change of binding energy between faces includes that of their potentials, and spectra wouldn't show it as it stands. Members can differ in their site and coverage, and their own records have the known errors."], "members": [{"member": "amorphous Al₂O₃ with 7.2 OH per nm²", "note": "1s of F, bonded to Al of the surface; counted from free MoF6's F bonded to Mo; its own record has a doubt; its sort is unchecked against measurements", "r²SCAN": -3.46, "HSE06": -3.58, "PBEsol": -3.47}, {"member": "amorphous InGaZnO₄ with 6.9 OH per nm²", "note": "1s of F in F6Mo, bonded to Mo, and to In of the surface; counted from free MoF6's F bonded to Mo; its sort is unchecked against measurements", "r²SCAN": -3.45, "HSE06": -3.5, "PBEsol": -3.57}], "agreement": {"margin": 0.1, "all methods": {"on_each_member's_sign": {"agree": 2, "disagree": 0}, "on_each_pair's_order": {"agree": 0, "disagree": 0, "too_close_to_tell": 1}}, "HSE06 against r²SCAN": {"on_each_member's_sign": {"agree": 2, "disagree": 0}, "on_each_pair's_order": {"agree": 0, "disagree": 0, "too_close_to_tell": 1}, "mean_difference": -0.085, "mean_absolute_difference_as_percent_of_the_mean_size": 2.5, "mean_absolute_difference_in_changes_between_members_as_percent_of_their_mean_size": null}, "PBEsol against r²SCAN": {"on_each_member's_sign": {"agree": 2, "disagree": 0}, "on_each_pair's_order": {"agree": 0, "disagree": 0, "too_close_to_tell": 1}, "mean_difference": -0.065, "mean_absolute_difference_as_percent_of_the_mean_size": 1.9, "mean_absolute_difference_in_changes_between_members_as_percent_of_their_mean_size": null}}}, {"quantity": "shift from the substrate's own line, of a surface atom that the species has changed, in eV", "methods_and_checks": ["Plane-wave PAW DFT in VASP 6.6.1, as the difference of total energies with and without a core hole, corrected on a surface for the hole's periodic images. Each functional takes the same structure, which r²SCAN+rVV10 in our DFT code relaxed, mostly from a learned potential's proposal. Each element's binding energies are tied to one measured line, so the functionals' agreement on their size shows little, and it's their changes between members that test them. The runs have a frozen core, and on our test molecules r²SCAN's 2p shifts of Al, Si, P and S were on average 6 to 7% larger than all-electron PySCF's, by up to 0.6 eV, and some metals' were off by as large a share or more. A small shift whose initial- and final-state parts nearly cancel can be off by a larger one. A member with unlike atoms of an element gives the sort that its note names. Unless the quantity names an element, that atom can be of another element from one member to the next, as the one that binds comes first. Outside metals each face has its own zero, its vacuum level, so a change of binding energy between faces includes that of their potentials, and spectra wouldn't show it as it stands. Members can differ in their site and coverage, and their own records have the known errors."], "members": [{"member": "amorphous Al₂O₃ with 7.2 OH per nm²", "note": "2p3/2 of surface Al bonded to 4 O, and to F of the species; its own record has a doubt; its sort is unchecked against measurements", "r²SCAN": 0.37, "HSE06": 0.41, "PBEsol": 0.35}, {"member": "amorphous InGaZnO₄ with 6.9 OH per nm²", "note": "3d5/2 of surface In bonded to 4 O, and to 2 F of the species; its sort is unchecked against measurements", "r²SCAN": 0.91, "HSE06": 0.94, "PBEsol": 0.84}], "agreement": {"margin": 0.1, "all methods": {"on_each_member's_sign": {"agree": 2, "disagree": 0}, "on_each_pair's_order": {"agree": 1, "disagree": 0}}, "HSE06 against r²SCAN": {"on_each_member's_sign": {"agree": 2, "disagree": 0}, "on_each_pair's_order": {"agree": 1, "disagree": 0}, "mean_difference": 0.035, "mean_absolute_difference_as_percent_of_the_mean_size": 5.5, "mean_absolute_difference_in_changes_between_members_as_percent_of_their_mean_size": 1.9}, "PBEsol against r²SCAN": {"on_each_member's_sign": {"agree": 2, "disagree": 0}, "on_each_pair's_order": {"agree": 1, "disagree": 0}, "mean_difference": -0.045, "mean_absolute_difference_as_percent_of_the_mean_size": 7.0, "mean_absolute_difference_in_changes_between_members_as_percent_of_their_mean_size": 9.3}}}]}